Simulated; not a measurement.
{"formula": "Zr2TiSnO8", "space_group": "P2", "property": "band gap under pressure", "method": {"name": "r²SCAN, from cells of slightly less and more volume with the shape and atoms relaxed, at 0 K", "program": "dft", "known_error": "In our tests of r²SCAN on nine mostly stiff crystals without moments, the gap's dE/d ln V was on average 1.0 eV from the measured one and its dE/dP 7 meV per GPa, though a soft crystal's error per GPa can be many times that."}, "notes": ["The slopes leave out spin–orbit coupling, which can change them.", "The remaining notes are on the crystal's structure and ground state.", "In a wide-gap oxide of Ti, V, Nb, Ta, Mo or W, the gap in r²SCAN is typically 0 to 15% below the measured edge of absorption, by our tests."], "structure": {"cell": {"a": 4.824, "b": 5.693, "c": 5.15, "beta": 90.73}, "sites": [["Zr", "1a", 0, 0, 0], ["Zr", "1d", 0.5, 0.1359, 0.5], ["Ti", "1b", 0, 0.6456, 0.5], ["Sn", "1c", 0.5, 0.5064, 0], ["O", "2e", 0.2189, 0.9277, 0.6696], ["O", "2e", 0.2297, 0.7189, 0.1882], ["O", "2e", 0.2558, 0.4471, 0.6658], ["O", "2e", 0.2825, 0.2262, 0.1675]], "relaxed_in": "r²SCAN", "starting_structure": "a calculated one from the Materials Project"}, "values": {"gap_slope_with_pressure_meV_per_GPa": 25.2, "gap_slope_with_log_volume_eV": -4.63, "least_direct_gap_slope_with_log_volume_eV": -3.46, "hydrostatic_bulk_modulus_GPa": 184}, "ground_state": {"method": "r²SCAN", "program": "dft", "energy_above_hull_meV_per_atom": 52, "band_gap_eV": 3.43, "band_gap_with_spin_orbit_eV": 3.42, "magnetic_order": "none"}, "notes_on_the_results": {"notes": ["With 2% less and more volume (steps of 0.02 in ln V), and the shape and atoms relaxed, the pressure changes by +3.71 and −3.65 GPa, which is a bulk modulus of 184 GPa. Each 1% of volume changes a by 0.12%, b by 0.52% and c by 0.35%, and the angles too.", "The r²SCAN gap changes by +91 meV when squeezed and by −94 meV when stretched, so dE/d ln V is −4.63 eV and dE/dP is 25.2 meV per GPa.", "The least direct gap changes by +67 meV when squeezed and by −72 meV when stretched, so its dE/d ln V is −3.46 eV and its dE/dP is 18.8 meV per GPa."]}, "run_times": {"this_property": ["r²SCAN relaxation in a fixed cell, 9 runs (12 atoms, 256 k-points): from 15 s (2 steps) to 30 s (5 steps) on 16 vCPUs (AMD EPYC), summing to 3.3 min.", "r²SCAN single point with band energies, 3 runs (12 atoms, 72 k-points): from 16 s (bands at 48 k-points) to 23 s (bands at 98 k-points) on 4 vCPUs (AMD EPYC), summing to 55 s.", "Together these used 56 vCPU-minutes."]}}